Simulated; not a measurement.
{"formula": "PdS", "space_group": "P4_2/m", "property": "vacancy", "of": {"defect": "Pd vacancy", "site": ["Pd", "2c", 0, 0.5, 0], "charge": 0}, "method": {"name": "r²SCAN supercell, relaxed in a fixed cell", "program": "dft", "known_error": "In 25 pure metals the vacancy's energy was 0.3 eV from the measured one on average and up to 1.1 eV off, and five vacancies other than O's in compounds with a gap were 0.2 to 1.1 eV too low; no alloy or metallic compound was checked, and of magnetic compounds only two oxides, whose O vacancies were 0.3 and 0.9 eV too high."}, "notes": ["It is in a supercell of 64 atoms that repeats every 11.3 Å.", "In the compound the chemical potential of Pd is at most its element's, and wherever it is lower, the vacancy costs less by as much.", "A hybrid might put the form with bonded anions lowest, since a functional without exact exchange favours holes that are spread out. HSE with 34.5% exact exchange and spin–orbit coupling puts the Te–Te pair of CdTe's Cd vacancy 0.52 eV under the tetrahedral form (Kavanagh et al., arXiv:2103.00984).", "Only the neutral defect was calculated, though in a crystal with a gap a charged one may cost less.", "An element's sites are numbered in the order in which the structure lists them."], "caution": "The crystal's structure or ground state is in some doubt; see the notes after the results.", "values": {"formation_energy_with_its_atom_put_in_its_element_eV": 2.65, "the_same_with_no_atom_moved_eV": 2.7, "element_as": "fcc Pd (space group Fm-3m, ferromagnetic in r²SCAN, unlike the real metal; the moments lower that metal by about 10 meV per Pd atom)", "change_of_net_moment_muB": 0.0}, "structure": {"cell": {"a": 6.474, "c": 6.636}, "sites": [["Pd", "2c", 0, 0.5, 0], ["Pd", "2e", 0, 0, 0.25], ["Pd", "4j", 0.4681, 0.2573, 0], ["S", "8k", 0.193, 0.3079, 0.2287]], "relaxed_in": "r²SCAN", "starting_structure": "a measured one from the Crystallography Open Database"}, "ground_state": {"method": "r²SCAN", "program": "dft", "energy_above_hull_meV_per_atom": 0, "magnetic_order": "none"}, "notes_on_the_results": {"notes": ["Of the sites that DFT relaxed, the cheapest is Pd1.", "Relaxing moves the nearest atoms: 4 S by 0.06 Å inwards.", "The crystal's gap in r²SCAN is 0.17 eV, and the vacancy leaves no level deep in it, and no free electrons or holes.", "A learned potential (PET-OMat) gave DFT its first guesses, and found no other low minimum by pushing the atoms around this vacancy. Six further starting structures for DFT had a new bond between two of the vacancy's anions. Those gave no clearly lower form. Also relaxed: Pd3 from its first guess, 0.06 eV higher (its largest move is Pd's 0.10 Å); Pd2, 0.08 eV higher (its largest move is Pd's 0.05 Å and its highest filled level lies about 0.1 eV above the valence band); Pd3 from a starting structure with bonded anions, 0.26 eV higher (its largest move is S's 1.07 Å, its shortest new contact is S–S at 2.19 Å and its highest filled level lies about 0.1 eV above the valence band).", "The remaining notes are on the crystal's structure and ground state.", "In r²SCAN, a gap as narrow as this crystal's is often half the real one, or less."]}, "run_times": {"this_property": ["The learned potential PET-OMat, relaxations of a supercell with a vacancy (63 atoms, 3 defect positions): 40 s on 16 vCPUs (Intel Xeon).", "r²SCAN relaxation in a fixed cell, 3 runs (63 atoms, 2×2×2 k-mesh, 4 steps): 39 to 82 s each on 4 vCPUs, summing to 2.9 min.", "r²SCAN relaxation in a fixed cell, 8 runs (2×2×2 k-mesh): from 19 s (64 atoms, 4 steps) to 98 s (63 atoms, spin-polarised, 4 steps) on 16 vCPUs, summing to 6.8 min.", "r²SCAN single point, 13 runs: from 7 s (16 atoms, 32 k-points) to 17 min (63 atoms, 32 k-points) on 4 vCPUs, summing to 37 min.", "r²SCAN single point, 12 runs (63 atoms, 2×2×2 k-mesh, spin-polarised): 39 s to 2.1 min each on 16 vCPUs (AMD EPYC), summing to 13 min.", "Together these used 8.0 vCPU-hours.", "Its runs, timed or not, include those on the perfect crystal, but not any shared ones behind its element's energy."]}}